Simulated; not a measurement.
{"formula": "Sn(PO4)(OH)", "space_group": "P-1", "property": "effective masses", "method": {"name": "r²SCAN without spin–orbit coupling or phonons, as the bare bands' conductivity masses, averaged over each edge's carriers at 300 K", "program": "The DFT code and BoltzTraP2 26.3.1", "known_error": "We have no test on bands as narrow as its holes', whose masses depend strongly on the functional, and whose real carriers often hop as small polarons, while in our tests the electrons' masses of 12 semiconductors were 8% off HSE06's."}, "notes": ["A carrier's mass is the harmonic mean over directions.", "The distance to the next band is the least at one k-point, among the states within 0.1 eV of the edge.", "The remaining notes are on the crystal's structure and ground state.", "The gap in r²SCAN is typically 20 to 30% too narrow, by our tests."], "values": {"electron_mass_mₑ": 0.55, "electron_masses_by_direction_mₑ": {"at 17° from [111]": 0.53, "at 13° from [01−1]": 0.54, "at 10° from [1−10]": 0.59}, "electron_density_of_states_mass_mₑ": 0.54, "effective_density_of_conduction_states_at_300_K_per_cm3": 1e+19, "conduction_bottom_at": "Γ", "distance_to_the_next_conduction_band_eV": 2.13, "hole_mass_mₑ": 3.3, "hole_masses_by_direction_mₑ": {"at 7° from [11−1]": 1.9, "at 14° from [1−10]": 3.7, "at 17° from [111]": 8.4}, "hole_density_of_states_mass_mₑ": 3.4, "effective_density_of_valence_states_at_300_K_per_cm3": 1.5e+20, "valence_top_at": "Γ", "distance_to_the_next_valence_band_eV": 0.2}, "structure": {"cell": {"a": 5.286, "b": 5.315, "c": 7.49, "alpha": 106.47, "beta": 108.16, "gamma": 98.58}, "sites": [["Sn", "1a", 0, 0, 0], ["Sn", "1h", 0.5, 0.5, 0.5], ["H", "2i", 0.14, 0.5189, 0.1903], ["P", "2i", 0.406, 0.0716, 0.7387], ["O", "2i", 0.1552, 0.3651, 0.237], ["O", "2i", 0.2686, 0.153, 0.8904], ["O", "2i", 0.2741, 0.8266, 0.1503], ["O", "2i", 0.3199, 0.7625, 0.6368], ["O", "2i", 0.3243, 0.2102, 0.5842]], "relaxed_in": "r²SCAN", "starting_structure": "a calculated one from the Materials Project"}, "ground_state": {"method": "r²SCAN", "program": "dft", "energy_above_hull_meV_per_atom": 9, "magnetic_order": "none"}, "notes_on_the_results": {"notes": ["The remaining notes are on the crystal's structure and ground state.", "The crystal lies 9 meV per atom above another structure of this formula, one built by analogy with a form of HSiPO₅, in space group P2_1/c."]}, "run_times": {"this_property": ["r²SCAN single point with band energies, 5 runs (16 atoms, 60 k-points): from 5 s (bands at 290 k-points) to 19 s (bands at 320 k-points) on 16 vCPUs, summing to 52 s.", "BoltzTraP2, band interpolation and Boltzmann transport (16 atoms, 5 bands, 683 irreducible k-points): 12 s on 4 vCPUs (AMD EPYC).", "Together these used 15 vCPU-minutes."]}}